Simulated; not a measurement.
{"film": "amorphous In–Ga–Zn oxide (In:Ga:Zn = 2:1:2)", "defect": "one added H", "method": "Plane-wave PAW DFT in VASP 6.6.1, with the potentials In_d, Ga_d_GW, Zn, O and H, at 450 eV, in a periodic amorphous cell of about 72 metal atoms, made self-consistent at the one k-point (¼, ¼, ¼). Each run begins with a rough one in PBEsol, which in a charged cell gives a BRMIX warning, as it starts from neutral atoms. Every run is a single point at a structure that r²SCAN relaxed in our DFT code, in a cell that a learned potential had quenched. A defect's structure is a minimum from a search about one site. It needn't be the lowest there, nor its charge the stable one. The cell has one defect for about 100 O, and a uniform background cancels any charge. Its O are matched to the perfect film's by the least movement, which also names any vacant site, and a distance from the defect is from the nearest of that site and its H. r²SCAN and LAK are meta-GGAs, and HSE06 is a screened hybrid. A hyperfine coupling, as ESR or ENDOR sees it, is between the cell's one unpaired electron and a nucleus, with the atoms at rest, scalar relativity and no spin–orbit coupling. It has an isotropic (Fermi contact) part and a dipolar one, and its principal values include both. The core's polarisation is included for O, and left out for the metals. The nuclear g-factors are 5.586 for ¹H, −0.758 for ¹⁷O, 1.231 for ¹¹⁵In, 1.344 for ⁶⁹Ga and 0.350 for ⁶⁷Zn, from PySCF's table. An atom's spin is that within its own sphere, so the atoms' spins add up to less than one, and H's small sphere holds only about 37% of a neutral H atom's. The spread is the share of the atoms over which the spin lies, by the participation ratio of their spins' sizes. The pattern's standard deviation is that in field of all the ESR lines together, resolved splittings included, from the couplings of all the cell's In, Ga and H, taken as those isotopes, over all directions, at a g of 2 and in a much greater field. It isn't one line's width, and where one nucleus gives most of it, ESR may see separate lines. In, Ga and Zn count as bonded to O within 2.65, 2.35 and 2.5 Å, and to H within 2.45, 2.2 and 2.25, and H to O within 1.3.", "film's_making": "The film is modelled by 7 cubic, periodic and stoichiometric cells of 161 atoms, with no surface and no hydrogen of their own. A learned potential cooled each from a melt, at 10 K/ps from 1,900 to 700 K, at no pressure. 1 more of this film's cells was dropped for beginning to crystallise. r²SCAN relaxed the cells to zero pressure, though a cube keeps a shear stress of about 1 GPa, and aged them: it put a vacancy (neutral, and +2) or a proton at each O, or a hydride beside each metal atom, relaxed, undid that and relaxed again, and kept any form that was over 0.04 eV lower with no O–O or metal–metal bond. A wider search can still find lower ones. A sputtered or ALD film isn't made so, and its structure may differ.", "known_errors": "Such a form is almost never the stable one, and many sites have none. Of about 2,100, 99% lay over the mean of the two neighbouring charges in HSE06, and a neutral H atom by 1.7 to 3.2 eV. In eight small radicals in r²SCAN, each element's largest principal values were on average within 3% of those of PySCF with all electrons. In another, whose spin lies in a p orbital of O, r²SCAN's isotropic part there was 50% too large, and HSE06's 4%. At a Zn with spin in its d shell, the core's term that is left out can exceed the isotropic coupling. In six defects' cells in r²SCAN, four k-points moved the largest isotropic coupling by at most 3%, though in three the gap closed, so a larger cell, which wasn't tried, might not hold the electron so. LAK's and HSE06's values are at r²SCAN's structure, and would differ at their own. No second code has repeated a film.", "lab_check": "Against the largest principal values at ten nuclei, of interstitial Zn in ZnSe, H in CaF₂, muonium in MgO and the radicals ZnH, GaO and InO, HSE06's median miss was 5%, with eight within 30%, which passes our bars of 15% and three quarters. r²SCAN's was 5%, and LAK's 6%. But the only Ga and In among them, in GaO and InO, were 46 and 68% too small in HSE06, 30 and 44% in r²SCAN, and 10 and 12% in LAK. We found no measured coupling of a vacancy, or in a film.", "series": "Hyperfine couplings: added H atoms in amorphous In–Ga–Zn oxide (In:Ga:Zn = 2:1:2)", "cell": {"name": "cell 7, site 113", "atoms_with_no_defect": "In28 Ga14 Zn28 O91", "side_Å": 12.69, "film's_density_g/cm³": 6.03}, "charge": "0", "hydrogen_is": "H on metal", "about_this_form": ["This form is a minimum in r²SCAN, but not in HSE06. Relaxing it in HSE06 in our DFT code led to another structure, with a move of 1.6 Å and a formation energy about 2.2 eV lower, whose highest electron lies in the conduction band. All values here, HSE06's included, are at r²SCAN's structure."], "electrons": "one fewer than O²⁻, OH⁻, H⁻ and H₂ need, as with a neutral H atom or a hole on O", "energy_over_the_mean_of_the_two_neighbouring_charges'_forms_(at_−1,_the_one_that_was_searched_as_H⁻_on_metal)_in_HSE06_in_dft,_which_is_positive_if_this_form_is_never_the_stable_one_eV": 2.32, "spin's_spread": {"r²SCAN": 0.044, "LAK": 0.044, "HSE06": 0.038}, "atom_with_the_most_spin_in_its_sphere": {"r²SCAN": "H 161", "LAK": "H 161", "HSE06": "H 161"}, "nuclei,_which_are_any_H_and_the_atoms_with_the_most_spin_or_contact_density": [{"nucleus": "¹H of atom 161", "neighbours_(and_how_many_O_each_metal_has)": "Zn at 1.68 Å (4 O), Ga at 1.99 Å (4 O); nearest O at 2.15 and 2.41 Å", "spin_in_s,_p_and_d": {"r²SCAN": "0.198 0.001 0.000", "LAK": "0.197 0.001 0.000", "HSE06": "0.227 0.000 0.000"}, "isotropic_coupling_MHz": {"HSE06": 866}, "principal_values_MHz": {"HSE06": [864, 867, 869]}}, {"nucleus": "¹⁷O of atom 113", "neighbours_(and_how_many_O_each_metal_has)": "Ga at 1.86 Å (4 O), Zn at 2.11 Å (4 O), Zn at 2.30 Å (5 O), In at 2.39 Å (6 O)", "from_the_defect_Å": 2.46, "in_the_perfect_film": "Ga at 1.83 Å (4 O), Zn at 1.98 Å (4 O), In at 2.25 Å (5 O)", "moved_from_there_Å": 0.3, "spin_in_s,_p_and_d": {"r²SCAN": "0.005 0.140 0.000", "LAK": "0.005 0.145 0.000", "HSE06": "0.005 0.149 0.000"}, "isotropic_coupling_MHz": {"HSE06": -32.7}, "principal_values_MHz": {"HSE06": [-4.0, -4.7, -89.4]}}, {"nucleus": "¹⁷O of atom 114", "neighbours_(and_how_many_O_each_metal_has)": "Ga at 1.90 Å (5 O), Ga at 1.92 Å (4 O), Zn at 2.11 Å (4 O), Zn at 2.22 Å (5 O); H at 2.15 Å", "from_the_defect_Å": 2.15, "in_the_perfect_film": "Ga at 1.88 Å (4 O), Ga at 1.89 Å (5 O), Zn at 2.13 Å (4 O), Zn at 2.20 Å (5 O)", "moved_from_there_Å": 0.06, "spin_in_s,_p_and_d": {"r²SCAN": "0.004 0.119 0.000", "LAK": "0.005 0.131 0.000", "HSE06": "0.005 0.114 0.000"}, "isotropic_coupling_MHz": {"HSE06": -31.3}, "principal_values_MHz": {"HSE06": [-8.4, -8.9, -76.4]}}, {"nucleus": "⁶⁷Zn of atom 66", "neighbours": "O at 1.91, 1.96, 2.11 and 2.13 Å; H at 1.68 Å; nearest metal Ga at 2.89 Å", "from_the_defect_Å": 1.68, "in_the_perfect_film": "O at 1.92, 1.93, 1.98 and 2.05 Å; nearest metal Ga at 3.06 Å", "moved_from_there_Å": 0.2, "spin_in_s,_p_and_d": {"r²SCAN": "-0.002 0.010 0.081", "LAK": "-0.002 0.008 0.087", "HSE06": "-0.001 0.013 0.071"}, "isotropic_coupling_MHz": {"HSE06": -8.9}, "principal_values_MHz": {"HSE06": [12.4, -13.5, -25.6]}}, {"nucleus": "⁶⁹Ga of atom 41", "neighbours": "O at 1.86, 1.86, 1.87 and 1.92 Å; H at 1.99 Å; nearest metal Zn at 2.89 Å", "from_the_defect_Å": 1.99, "in_the_perfect_film": "O at 1.83, 1.86, 1.87 and 1.88 Å; nearest metal Zn at 2.98 Å", "moved_from_there_Å": 0.04, "spin_in_s,_p_and_d": {"r²SCAN": "-0.007 -0.009 0.006", "LAK": "-0.007 -0.010 0.005", "HSE06": "-0.008 -0.010 0.007"}, "isotropic_coupling_MHz": {"HSE06": -140}, "principal_values_MHz": {"HSE06": [-135, -142, -144]}}, {"nucleus": "¹¹⁵In of atom 12", "neighbours": "O at 2.01, 2.06, 2.08 and 2.09 Å; nearest metal Ga at 3.20 Å", "from_the_defect_Å": 2.88, "in_the_perfect_film": "O at 2.01, 2.06, 2.08 and 2.09 Å; nearest metal Ga at 3.19 Å", "moved_from_there_Å": 0.05, "spin_in_s,_p_and_d": {"r²SCAN": "-0.001 -0.001 0.000", "LAK": "-0.001 -0.001 0.000", "HSE06": "-0.001 -0.001 0.000"}, "isotropic_coupling_MHz": {"HSE06": -28.5}, "principal_values_MHz": {"HSE06": [-28.3, -28.3, -28.9]}}, {"nucleus": "¹¹⁵In of atom 21", "neighbours": "O at 2.13, 2.19, 2.22, 2.22, 2.39 and 2.53 Å; nearest metal Zn at 2.92 Å", "from_the_defect_Å": 4.74, "in_the_perfect_film": "O at 2.14, 2.19, 2.20, 2.23 and 2.25 Å; nearest metal Zn at 2.98 Å", "moved_from_there_Å": 0.29, "spin_in_s,_p_and_d": {"r²SCAN": "-0.001 0.000 0.001", "LAK": "-0.001 0.000 0.001", "HSE06": "-0.002 0.000 0.001"}, "isotropic_coupling_MHz": {"HSE06": -42.3}, "principal_values_MHz": {"HSE06": [-38.1, -44.3, -44.6]}}], "ESR_pattern's_standard_deviation_mT": {"whole": {"r²SCAN": 15.7, "LAK": 15.5, "HSE06": 17.7}, "without_the_nucleus_that_adds_most": {"r²SCAN": 7.6, "LAK": 7.5, "HSE06": 8.5}}, "run_times": ["r²SCAN single point with spin, and hyperfine couplings, in VASP (162 atoms): 1,833 s on 16 vCPUs (AMD EPYC).", "LAK single point with spin, and hyperfine couplings, in VASP (162 atoms): 2,677 s on 16 vCPUs (Intel Xeon).", "HSE06 single point with spin, and hyperfine couplings, in VASP (162 atoms): 3,817 s on 32 vCPUs (AMD EPYC)."]}